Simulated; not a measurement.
{"formula": "SiAs2", "space_group": "Pbam", "property": "point defect", "of": {"defect": "O on As's site", "site": ["As", "4g", 0.1671, 0.2942, 0]}, "method": {"name": "HSE06 supercell at one k-point, with the atoms held where r²SCAN+rVV10 left them after a search in PBEsol, and corrected for its size", "program": "VASP 6.6.1, with our DFT code for the band gap and the permittivities, and pydefect 0.10.1 for the correction", "known_error": "Twenty donors' levels were 0.13 eV from measured ones on average, but the eight deeper than 0.1 eV were 0.3 off and the worst 1.2."}, "notes": ["Only the nearest neighbours are listed, so longer bonds may be left out.", "The remaining notes are on the crystal's structure and ground state.", "The gap in r²SCAN+rVV10 is typically 20 to 30% too narrow, by our tests."], "structure": {"cell": {"a": 10.171, "b": 15.047, "c": 3.65}, "sites": [["Si", "4g", 0.0918, 0.1462, 0], ["Si", "4h", 0.1897, 0.7641, 0.5], ["As", "4g", 0.1671, 0.2942, 0], ["As", "4g", 0.2277, 0.5449, 0], ["As", "4h", 0.0472, 0.8896, 0.5], ["As", "4h", 0.0983, 0.6141, 0.5]], "relaxed_in": "r²SCAN+rVV10", "starting_structure": "a calculated one from the Materials Project"}, "values": {"host_band_gap_eV": 1.5, "stable_charges": [1, 0, -1], "transition_levels": [{"charges": "+1/0", "above_valence_band_eV": 0.43, "below_conduction_band_eV": 1.07}, {"charges": "0/-1", "above_valence_band_eV": 0.99, "below_conduction_band_eV": 0.51}]}, "ground_state": {"method": "r²SCAN+rVV10", "program": "our DFT code", "energy_above_hull_meV_per_atom": 0, "magnetic_order": "none"}, "notes_on_the_results": {"notes": ["Charges from +1 to −1 were calculated, in a supercell of 72 atoms whose images lie 10.2 Å apart. There, at one mean-value k-point, away from Γ, VASP relaxed ten defect structures with PBEsol, and then, with r²SCAN+rVV10, the best at each charge that the defect held. A relaxation stops, often at its first step in the second functional, once it is predicted to gain under 4 meV more in the first or 8 meV in the second, and that gain is counted. One that runs out of steps may have up to 50 meV left. The size correction (after Kumagai and Oba) uses a static permittivity of 9.1 to 12.5 by axis. Of three sites it is on the one that is lowest at a charge of +1, by 0.05 and 0.51 eV in PBEsol. Its other charges were started only there, and on another site its levels may differ. Of the four sites that As has, only three were calculated.", "VASP then ran HSE06 on three of the defect's structures and on the perfect cell, with the atoms held. Those are the states that were stable in r²SCAN or might become so, and the hybrid hasn't tested any other charge. The valence-band top is the perfect cell's highest level, moved by r²SCAN's step from its k-point to the true top, and the gap of 1.5 eV is HSE06's by our DFT code.", "As the Fermi level rises through the gap, the defect's charge goes from +1 to 0, then −1. (+1/0) lies 0.43 eV above the valence-band top and 1.07 eV below the conduction-band bottom. (0/−1) lies 0.99 eV above the valence-band top and 0.51 eV below the conduction-band bottom.", "Counting from the valence-band top, the study from r²SCAN+rVV10's energies, in the same gap, has (+1/0) at 0.35 eV; (0/−1) at 0.96 eV.", "At a charge of +1, it has 3 Si at 1.87 Å, where As had 3 Si at 2.37 Å, and lies 0.9 Å off the site. At a charge of 0, with one unpaired electron and 50% of the atoms' spin on one Si, it has 2 Si at 1.68 Å, where As had 3 Si at 2.37 Å (of which 1 Si is now 3.36 Å away), and lies 0.9 Å off the site, and one Si atom has moved 0.8 Å away from the defect's site. At a charge of −1, it has 2 Si at 1.68 Å, where As had 3 Si at 2.37 Å (of which 1 Si is now 3.62 Å away), and lies 0.8 Å off the site, and one Si atom has moved 1.1 Å away from the defect's site."]}, "run_times": {"this_property": ["Our DFT code, r²SCAN single point (24 atoms, 20 k-points): 8 s on 16 vCPUs (AMD EPYC).", "Our DFT code, r²SCAN single point (24 atoms, 72 k-points): 31 s on 4 vCPUs (Intel Xeon 6975P-C).", "Our DFT code, r²SCAN single point with band energies, 4 runs (24 atoms): from 23 s (20 k-points, bands at 15 k-points) to 31 s (20 k-points, bands at 7 k-points) on 4 vCPUs, summing to 1.9 min.", "Our DFT code, HSE06 single point with band energies (24 atoms, 32 k-points, bands at 2 k-points): 4.0 min on 32 vCPUs (AMD EPYC).", "Our DFT code, r²SCAN DFPT Γ-point phonons, permittivity and Born charges with their ground state (24 atoms, 40 k-points, further k-points of its own for the field's response): 4.3 min on 16 vCPUs (AMD EPYC).", "pydefect, finite-size charge corrections, 11 runs: 2 to 3 s each on 4 vCPUs, summing to 24 s.", "Its runs, timed or not, include those on the perfect crystal, and the semilocal search for the defect's structures."]}}